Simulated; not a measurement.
{"property": "adsorption energy", "adsorbate": "AlMe3", "adsorbate_name": "trimethylaluminium", "adsorbate_formula": "C3H9Al", "surface": "Ru(0001), with a full layer of H in fcc hollows", "series": ["Adsorption of the methylaluminium chlorides on Ru(0001), with a full layer of H in fcc hollows, changing the number of Cl", "Adsorption of compounds of Al on Ru(0001), with a full layer of H in fcc hollows, changing the ligands", "Adsorption of the compounds MMe3 on Ru(0001), with a full layer of H in fcc hollows, changing the central atom M", "Adsorption of AlMe3 on Ru(0001), changing how the surface is ended"], "definition": "The energy of the slab with one adsorbate, less those of the relaxed clean slab and the free adsorbate, so that a negative one means binding. It has no zero-point, thermal or spin–orbit term.", "method": "Plane-wave PAW DFT, with a dipole correction and Gaussian smearing of 0.2 eV, extrapolated to none. r²SCAN+rVV10 relaxed the slabs at a cutoff of 570 eV with a shifted 2×2 mesh, and their energies are single points with a shifted 3×3 mesh. rev-vdW-DF2 and vdW-DF2 each relaxed the lowest structure and its references again, with no search of its own (so a looser form may be lower in it) and with the slab scaled to its own lattice, at 510 eV (570 for vdW-DF2). The free adsorbate is in a box, at Γ with 0.01 eV of smearing, relaxed from a conformer that the learned potential OrbMol chose. The DFT code's cutoffs are the middle of a smooth edge, and its single points have its search for lower electronic states. The slab's runs have no spin.", "slab": "The slab was cut from the bulk crystal, with 4 atomic layers. The lowest 2 are held at the bulk's places. Its cell has 64 Ru and 16 H, and one adsorbate on one side, which is 0.99 per nm².", "search": "The learned potential PET-MAD with D3 and another learned potential proposed poses from 240 starts and 48 further moves. DFT took a few steps in 10 trials, and went on to relax 5. The search was for the whole molecule, and didn't look for its reactions, whose products may lie much lower. Starts were put in contact, so a barrier may lie between the gas and a structure here.", "known_errors": "This sort of face wasn't checked against measurements. On others r²SCAN+rVV10 mostly bound small adsorbates too strongly, with mean errors of 23% for atoms, radicals and CO on bare metals, 31% for other molecules there and 41% on bare conducting compounds. Against the RPA on its own structures, on Cu, Ru, Mo and TiN, r²SCAN+rVV10 bound molecules more strongly by 0.42 eV on average (44%, in 38 cases), and atoms and radicals by 0.45 eV (12%, in 17). rev-vdW-DF2 did so by 21% and 13%. In 70 random cases, two searches that were at least as thorough as this one differed by over 0.05 eV in five (by up to 1.2 eV, or about 50%), and in a sixth only one of them found a minimum with the molecule whole. So a lower structure is missed in a few per cent or more. In 25 cases, 1.3 to 2 times the area moved the energy by 0.02 eV on average (1%), and 0.19 at most. On ten metallic faces two more held layers moved CO's and O's energies by 0.06 eV on average (2%), and by 0.13 at most.", "notes": ["The energies count from a single molecule, but its vapour can be largely dimers or larger clusters, from which it would bind less strongly."], "adsorption_energy_eV": {"r²SCAN+rVV10": -0.61, "rev-vdW-DF2": -0.5, "vdW-DF2": -0.47}, "agreement": "The 3 functionals agree on the sign. They span 0.14 eV, or 23% of r²SCAN+rVV10's value.", "the_same_from_half_of_Al2Me6_eV": {"r²SCAN+rVV10": -0.05, "rev-vdW-DF2": -0.06, "vdW-DF2": -0.25}, "log10_of_the_desorption_rate_per_s": {"about": "Only an estimate, which takes the binding energy for the barrier. Its prefactor of 1e16 per second is assumed, and could be off by two or three powers of ten. Each 0.1 eV of error in the energy is about another, and r²SCAN+rVV10 mostly binds too strongly, so the true rate is probably higher, and may lie outside the range. A reaction may come first.", "150 °C": {"r²SCAN+rVV10": 9, "range_over_the_functionals": [9, 10]}, "300 °C": {"r²SCAN+rVV10": 11, "range_over_the_functionals": [11, 12]}}, "in_r²SCAN+rVV10": {"geometry": {"about": "A bond here is a distance within 0.4 Å of the sum of two covalent radii, or 0.3 Å with H.", "binding": "No atom of it is within bonding distance of the surface, and it has no ordinary hydrogen bond.", "pair_that_comes_nearest_to_a_bond_ang": {"adsorbate Al to surface H": 2.43}, "height_of_its_lowest_Al_over_the_outermost_Ru_ang": 3.49, "its_most_changed_bonds_free_and_adsorbed_ang": {"Al–C": [[1.953, 1.963], [1.953, 1.962], [1.953, 1.962]]}, "largest_move_in_the_slab_but_for_H_ang": {"Ru": 0.01}, "shortest_distance_to_its_periodic_images_ang": 6.3}, "parts_of_the_energy_eV": {"straining_the_slab": 0.01, "straining_the_adsorbate": 0.07, "between_its_periodic_images_without_the_slab": 0.0, "joining_the_two_in_those_shapes": -0.69}, "rVV10's_term_within_the_whole_eV": -0.42, "bader_charges_e": {"net_on_the_adsorbate's_atoms": -0.01}, "dipole_of_the_free_adsorbate_debye": 0.0, "work_function_clean_and_covered_eV": [5.08, 5.2], "other_relaxed_structures": [{"binding": "Its Al is bonded to 3 Ru of the surface; 1 of its C is bonded to 1 Ru of the surface.", "closest_bonds": ["adsorbate Al (which had bonds to 3 C) to surface Ru (which had 3 H among its neighbours), 2.68 Å", "adsorbate C (which had bonds to 1 Al and 3 H) to surface Ru (which had 3 H among its neighbours), 2.26 Å"], "energy_from_the_same_zero_eV": -0.22}], "structure": {"about": "In Å, from the slab's nearest atom, with z along the outward normal.", "cell_ang": [[10.788, 0.0, 0.0], [-5.394, 9.343, 0.0], [0.0, 0.0, 28.0]], "adsorbate": ["Al 0.01 -0.08 2.43", "C 1.95 0.09 2.67", "H 2.52 -0.76 2.29", "H 2.13 0.13 3.76", "H 2.39 1.00 2.26", "C -1.11 1.52 2.67", "H -0.64 2.44 2.31", "H -1.24 1.65 3.76", "H -2.11 1.45 2.24", "C -0.82 -1.84 2.67", "H -1.84 -1.90 2.30", "H -0.25 -2.67 2.24", "H -0.86 -2.02 3.75"], "nearest_atoms_of_the_slab": ["H 0.00 0.00 0.00", "H -1.36 -2.34 -0.05", "H -1.36 2.35 -0.05", "H 2.71 0.01 -0.05", "H -2.71 0.00 -0.03", "H 1.35 -2.34 -0.03", "H 1.35 2.34 -0.03", "H 0.00 -4.67 -0.03", "H -4.05 2.34 -0.03", "H 4.04 2.34 -0.03", "H 4.05 -2.33 -0.02", "H -4.05 -2.33 -0.02", "H 0.00 4.68 -0.02", "Ru -1.35 0.78 -1.06", "Ru 2.69 -1.55 -1.06", "Ru 1.34 0.79 -1.06", "Ru 0.00 -1.55 -1.06", "Ru -2.71 -1.55 -1.06", "Ru 0.00 3.12 -1.06", "Ru -1.35 -3.89 -1.06", "H -2.70 -4.67 -0.02", "Ru 4.05 0.78 -1.06", "Ru -2.70 3.12 -1.06", "H 5.39 0.00 -0.02", "H -2.70 4.68 -0.02", "Ru 1.35 -3.89 -1.06", "Ru -4.05 0.78 -1.06"]}}, "as_the_other_functionals_relaxed_it": {"rev-vdW-DF2": {"lattice_longer_by_percent": 0.5, "distance_from_its_Al_to_H_ang": 2.54}, "vdW-DF2": {"lattice_longer_by_percent": 3.6, "distance_from_its_Al_to_H_ang": 2.9}}, "orbital_levels_from_the_vacuum_eV": {"about": "An empty level within 1.2 eV of the vacuum is left out.", "r²SCAN+rVV10": {"free_adsorbate": {"highest_filled": -6.51}}}, "runs_below": "They are those on the slab with its adsorbate, and any that ran out of memory. The references' had like inputs, and are left out with their warnings. The first steps were stopped after six on purpose, which the DFT code can call a failure.", "run_times": ["relaxations with a learned potential, and not DFT (93 atoms): 32 s on one shared H100.", "search for poses with the learned potential PET-MAD-S 1.6.0 and D3 (93 atoms): 881 s on 16 vCPUs (AMD EPYC).", "r²SCAN+rVV10 first steps from several poses in the DFT code, 3 runs (93 atoms): 507 to 1,180 s each on 8 vCPUs (AMD EPYC).", "r²SCAN+rVV10 relaxation, 4 runs (93 atoms): 109 to 485 s each on 8 vCPUs (AMD EPYC).", "r²SCAN+rVV10 single point, 4 runs (93 atoms): 455 to 674 s each on 8 vCPUs (AMD EPYC).", "rev-vdW-DF2 relaxation (93 atoms): 335 s on 8 vCPUs (AMD EPYC).", "rev-vdW-DF2 single point (93 atoms): 177 s on 8 vCPUs (AMD EPYC).", "vdW-DF2 relaxation (93 atoms): 699 s on 8 vCPUs (AMD EPYC).", "vdW-DF2 single point (93 atoms): 132 s on 8 vCPUs (AMD EPYC).", "run in the DFT code that needed more memory: 50 s on 8 vCPUs (AMD EPYC)."]}